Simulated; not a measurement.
{"material": "P4/nmm LaOCl(001) on Fm-3m Cu(100)", "what": "A dielectric film's permittivity, and the inverse capacitance of its ideal interface, calculated in r²SCAN+rVV10", "check_against_measurements": "The interface capacitance from this method failed its check against measurements, so it is only an ideal, abrupt interface's and shouldn't be taken for a real device's. On six measured capacitors it did worse than guessing, being about 60 m²/F too low for two of amorphous Al₂O₃, for which sapphire stood in, and from 7 too low to 9 too high for the others. The permittivities were far better than guessing, but also missed the bars that were set beforehand: the static one through a few crystals with soft modes, and the electronic one narrowly.", "cell": {"method": "Both lattices are from r²SCAN+rVV10 in VASP, and the electrode is strained to fit the film. This is the pair's smallest fit, whose faces needn't be those that would grow. The learned potential PET-MAD, with D3's dispersion, relaxed 32 placings and chose the endings and how the two lie. r²SCAN+rVV10 in our DFT code then relaxed the stack to 0.01 eV/Å, within any symmetry that it nearly had, and with the electrode's last 3 Å held where that potential left it. The DFT runs have no spin. It wasn't searched for unstable modes, and nothing tests whether the two would react.", "film": {"bulk_lattice_lengths_A": [4.099, 4.099, 6.889], "atoms": 60, "thickness_between_outer_atoms_A": 32.7, "plane_at_the_interface_before_relaxing": "2 Cl"}, "electrode": {"bulk_lattice_lengths_A": [3.569, 3.569, 3.569], "atoms": 30, "thickness_between_outer_atoms_A": 8.5, "plane_at_the_interface_before_relaxing": "5 Cu", "strain_in_the_plane": "+2.7% and +2.7%"}, "shortest_distance_across": "2.68 Å, from the electrode's Cu to the film's Cl"}, "definitions": "The permittivity is along the film's normal. For a film of thickness t, 1/C per area is t/(ε ε₀) plus this one interface's inverse capacitance, and a capacitor's other interface adds its own. t counts from where the film would begin if all its atoms had the density of its middle, and each Å by which that plane is moved into the film adds 11.29/ε m²/F. A negative value only means that the film acts thinner than t. The added oxide thickness is the same quantity in Å of SiO₂. The electrode's imperfect screening is included. A small part of that, the Fermi level's rise within its bands, was worked out from its levels outside the program. Here t counts from 1.38 Å above the electrode's highest atom. Our DFT code's own output counts t from the input's dielectric_boundary, midway between the two sides, and lacks that small part, so it prints another value.", "with_relaxed_ions": {"method": "r²SCAN+rVV10, on 5×5 k-points with 0.15 eV of Gaussian smearing. A charged sheet over the film draws in 3×10¹² electrons per cm², and the values come from a straight line through the potential's change in the film. The ions relax in its field, at 0 K, with the film free along its normal and in shear but clamped in its plane. Constant forces cancel those that the first relaxation left.", "program": "Our DFT code (PAW, 500 eV)", "known_error": "The permittivity was a median of 4% from measurements at room temperature, on 39 crystals, but four of the five measured above 30 came out 18 to 110% too high. The inverse capacitance failed its check, and in trials on about 40 stacks a thicker film, a tighter relaxation or an electrode's finer k-mesh moved it by up to 0.8 m²/F, but for one that then fell into another structure.", "errors_from_the_lines_bend_and_any_leak_alone": {"permittivity": 0.03, "inverse_capacitance_m2_per_F": 0.05}, "static_permittivity": 10.5, "inverse_interface_capacitance_m2_per_F": 0.0, "added_oxide_thickness_A": 0.0}, "with_frozen_ions": {"method": "r²SCAN+rVV10, on 5×5 k-points with 0.15 eV of Gaussian smearing. A charged sheet over the film draws in 3×10¹² electrons per cm², and the values come from a straight line through the potential's change in the film. The ions are frozen.", "program": "Our DFT code (PAW, 500 eV)", "known_error": "The permittivity was 5% too high on average, against 36 measured crystals. This inverse capacitance wasn't compared with measurements. A k-mesh twice as fine moved it by up to 0.3 m²/F on ten electrodes. VASP repeated it within 0.5 on five of the six stacks that had a value in both codes.", "errors_from_the_lines_bend_and_any_leak_alone": {"permittivity": 0.002, "inverse_capacitance_m2_per_F": 0.03}, "electronic_permittivity": 3.95, "inverse_interface_capacitance_m2_per_F": -0.4, "added_oxide_thickness_A": -0.1}, "bulk_crystal": {"method": "The dielectric response of the film's bulk crystal in r²SCAN+rVV10, along the film's normal, at 0 K and in a fixed cell", "program": "our DFT code", "known_error": "Against measurements, the electronic value was 5% too high on average (41 crystals). The static one was a median of 5% off (43), but up to 60% too high where a mode is soft, and over three times too high in rutile.", "pressure_at_this_lattice_GPa": 0.2, "static_permittivity": 10.5, "electronic_permittivity": 3.95}, "structure": {"about": "As relaxed above. The first 60 atoms are the film's.", "cell_in_the_plane_A": [[4.099, 4.099], [-4.099, 4.099]], "symbols": "Cl La O O La Cl Cl La O O La Cl Cl La O O La Cl Cl La O O La Cl Cl La O O La Cl Cl La O O La Cl Cl La O O La Cl Cl La O O La Cl Cl La O O La Cl Cl La O O La Cl Cu Cu Cu Cu Cu Cu Cu Cu Cu Cu Cu Cu Cu Cu Cu Cu Cu Cu Cu Cu Cu Cu Cu Cu Cu Cu Cu Cu Cu Cu", "positions_A": "-2.05 4.10 49.49; 0.00 2.05 48.10; -4.10 4.10 46.88; -2.05 6.14 46.88; -2.05 4.10 45.67; 0.00 2.05 44.34; -2.05 4.10 42.53; 0.00 2.05 41.20; 0.00 0.00 39.98; 2.05 2.05 39.98; -2.05 4.10 38.77; 0.00 2.05 37.44; -2.05 4.10 35.63; 0.00 2.05 34.29; 0.00 0.00 33.08; 2.05 2.05 33.08; -2.05 4.10 31.87; 0.00 2.05 30.54; -2.05 4.10 28.73; 0.00 2.05 27.39; 0.00 0.00 26.18; 2.05 2.05 26.18; -2.05 4.10 24.97; 0.00 2.05 23.64; -2.05 4.10 21.83; 0.00 2.05 20.50; -4.10 4.09 19.28; -2.05 6.14 19.28; -2.05 4.10 18.07; 0.00 2.05 16.79; 2.05 4.10 49.49; 0.00 6.14 48.10; 0.00 4.10 46.88; -2.05 2.05 46.88; 2.05 4.10 45.67; 0.00 6.14 44.34; 2.05 4.10 42.53; 0.00 6.14 41.20; 0.00 4.10 39.98; -2.05 2.05 39.98; 2.05 4.10 38.77; 0.00 6.14 37.44; 2.05 4.10 35.63; 0.00 6.14 34.29; 0.00 4.10 33.08; -2.05 2.05 33.08; 2.05 4.10 31.87; 0.00 6.14 30.54; 2.05 4.10 28.73; 0.00 6.14 27.39; 0.00 4.10 26.18; -2.05 2.05 26.18; 2.05 4.10 24.97; 0.00 6.14 23.64; 2.05 4.10 21.83; 0.00 6.14 20.50; 0.00 4.10 19.28; -2.05 2.05 19.28; 2.05 4.10 18.07; 0.00 6.14 16.79; -2.05 4.10 6.00; 1.23 1.64 7.65; -2.05 4.10 9.36; 1.24 1.64 11.06; -2.05 4.10 12.79; 1.26 1.63 14.45; 0.41 3.28 6.00; -0.41 4.91 7.65; 0.41 3.27 9.36; -0.41 4.91 11.06; 0.40 3.27 12.76; -0.41 4.89 14.45; 1.23 5.73 6.00; 0.41 7.37 7.65; 1.23 5.74 9.36; 0.41 7.38 11.06; 1.22 5.74 12.76; 0.42 7.40 14.45; -0.41 0.82 6.00; -1.23 2.46 7.65; -0.41 0.82 9.36; -1.23 2.46 11.06; -0.40 0.83 12.76; -1.25 2.46 14.45; -1.23 6.55 6.00; 2.05 4.10 7.65; -1.22 6.55 9.36; 2.05 4.10 11.05; -1.22 6.55 12.76; 2.05 4.10 14.37"}, "run_times": ["structure search with the learned potential PET-MAD and D3 (90 atoms): 126 s on 16 vCPUs (AMD EPYC).", "r²SCAN+rVV10 relaxation of the stack in our DFT code (90 atoms): 223 s on 16 vCPUs (AMD EPYC).", "r²SCAN+rVV10 gating of the stack with frozen ions in our DFT code (90 atoms): 411 s on 16 vCPUs (AMD EPYC).", "r²SCAN+rVV10 gating of the stack with relaxed ions in our DFT code (90 atoms): 1,349 s on 16 vCPUs (AMD EPYC).", "r²SCAN+rVV10 dielectric response of the bulk crystal in our DFT code (6 atoms): 34 s on 16 vCPUs (AMD EPYC)."]}